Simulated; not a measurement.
{"formula": "NiPtP", "space_group": "P2_1/m", "property": "relaxed structure and formation energy", "method": {"name": "r²SCAN", "program": "our DFT code", "known_error": "On compounds other than oxides and halides in our tests, it missed measured formation enthalpies by 0.06 eV per atom and volumes by 1.6% on average. Its competing phases and elements may have used any of our builds. Put on one zero, their energies agreed within 0.13 meV per atom in nine of ten, but about one magnetic run in fifty ended in another state."}, "notes": ["A learned potential took the relaxation's first steps, and DFT finished it. No distortion of lower symmetry was looked for, except any that an order of spins or orbitals brings, so the crystal may be unstable against one.", "The values with spin–orbit coupling rest on a further run, with no atom moved. All the others leave it out. In our tests on six compounds, our DFT code and VASP differed by 0.01 eV per atom on average in the coupling's effect on the formation energy.", "The hull is built from a list of measured and predicted phases of these elements, in the same method. Most of those were relaxed by a learned potential and then loosely by DFT, which in a few left the potential's cell as it was.", "In our tests the cohesive energies of 22 transition metals missed by 0.4 eV per atom on average, and a compound carries its elements' errors in proportion.", "The states at the Fermi level are averaged over about 0.1 eV.", "The formation energy is relative to ferromagnetic fcc Ni, fcc Pt and black P (measured enthalpies usually start from red P or else from white P, which lies higher).", "Our list of phases has no other structure of this formula, so none was compared."], "values": {"formation_energy_eV_per_atom": -0.437, "energy_above_hull_meV_per_atom": 79, "cohesive_energy_eV_per_atom": 5.01, "band_gap_eV": 0.0, "states_at_fermi_level_per_eV_per_atom": 0.42, "unenhanced_sommerfeld_coefficient_mJ_per_K2_per_mol_of_atoms": 0.98, "density_g_per_cm3": 11.64, "volume_Å3_per_atom": 13.55, "magnetic_order": "none", "formation_energy_with_spin_orbit_eV_per_atom": -0.42, "band_gap_with_spin_orbit_eV": 0.0, "states_at_fermi_level_with_spin_orbit_per_eV_per_atom": 0.43, "dimensions_of_bonding": 3, "is_polar": false, "nearest_neighbours_Å": {"Ni–P": 2.22, "Pt–P": 2.36}, "neighbours": {"Ni": "4 P (1 at 2.22, 1 at 2.26 and 2 at 2.27 Å), 2 Ni at 2.65 Å and 4 Pt (1 at 2.78, 1 at 2.87 and 2 at 2.89 Å)", "Pt": "3 P (1 at 2.36 and 2 at 2.40 Å), 4 Pt (2 at 2.77 and 2 at 2.95 Å) and 4 Ni (1 at 2.78, 1 at 2.87 and 2 at 2.89 Å)", "P": "4 Ni (1 at 2.22, 1 at 2.26 and 2 at 2.27 Å) and 3 Pt (1 at 2.36 and 2 at 2.40 Å)"}, "lowest_mixture_of_other_formulas": [{"formula": "Ni2PtP", "space_group": "Cmcm", "share_of_atoms": 0.667, "formation_energy_eV_per_atom": -0.454, "structure_is_by_analogy": true}, {"formula": "PtP2", "space_group": "Pa-3", "share_of_atoms": 0.188, "formation_energy_eV_per_atom": -0.794, "structure_is_from": "the Materials Project"}, {"formula": "Pt5P2", "space_group": "C2/c", "share_of_atoms": 0.146, "formation_energy_eV_per_atom": -0.445, "structure_is_from": "the Materials Project"}], "energy_above_that_mixture_meV_per_atom": 79}, "structure": {"cell": {"a": 4.254, "b": 3.523, "c": 5.653, "beta": 106.38}, "sites": [["Ni", "2e", 0.1934, 0.25, 0.4362], ["Pt", "2e", 0.2109, 0.25, 0.932], ["P", "2e", 0.639, 0.25, 0.3047]], "relaxed_in": "r²SCAN", "before_relaxation": {"source": "a calculated one from the Alexandria database", "space_group": "P2_1/m", "cell": {"a": 4.281, "b": 3.547, "c": 5.722, "beta": 106.3}, "sites": [["Ni", "2e", 0.1947, 0.25, 0.4367], ["Pt", "2e", 0.2113, 0.25, 0.9322], ["P", "2e", 0.6393, 0.25, 0.3035]]}}, "notes_on_the_results": {"notes": ["Through its 4 P, Ni shares edges with 4 Ni and 1 Pt, and corners with 4 Ni (Ni–P–Ni 102 to 143°) and 10 Pt. Through its 3 P, Pt shares edges with 1 Ni and 2 Pt, and corners with 10 Ni and 2 Pt (Pt–P–Pt 94°).", "No lower state came from starting with parallel spins."]}, "run_times": {"relaxation_and_ground_state": ["The learned potential PET-OMat, first guess at the structure, which DFT may not use (6 atoms): 18 s on 4 vCPUs (Intel Xeon).", "Our DFT code, r²SCAN single point, 5 runs (6 atoms): from 15 s (120 k-points, spin-polarised) to 31 s (1,080 k-points) on 4 vCPUs (Intel Xeon), summing to 98 s.", "Our DFT code, r²SCAN relaxation (6 atoms, 486 k-points, 9 steps): 12 s on 16 vCPUs (Intel Xeon).", "Our DFT code, r²SCAN single point with band energies (6 atoms, 528 k-points, bands at 710 k-points): 4 s on 16 vCPUs (AMD EPYC).", "Our DFT code, r²SCAN single point with density of states (6 atoms, 252 k-points, 2,016-point k-mesh for the density of states): 13 s on 16 vCPUs (Intel Xeon).", "Our DFT code, r²SCAN+SOC single point with density of states (6 atoms, 252 k-points, 2,016-point k-mesh for the density of states): 37 s on 16 vCPUs (Intel Xeon).", "Together these used 25 vCPU-minutes."]}}